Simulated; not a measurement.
{"formula": "K5La4Si4O16F", "space_group": "I-4", "property": "Seebeck coefficient against doping and temperature", "of": {"carriers": "electrons"}, "method": {"name": "Boltzmann equation at a constant relaxation time, on r²SCAN's bands with spin–orbit coupling", "program": "The DFT code and BoltzTraP2 26.3.1", "known_error": "In our only tests with gaps over 1 eV in r²SCAN, on three oxides and TiCoSb, whose gaps reach 2.2 eV, it fell short of all 14 measured coefficients, typically by a third. Our checks add no k-points between the lines that a note describes, so a value can occasionally be off by several times what they show, above all where many bands cross near an edge, as in a supercell."}, "notes": ["Each mass is that of one parabolic band with as many electrons and the same conductivity or Seebeck coefficient.", "The values without an axis are for grains of all orientations side by side.", "While one sign of carrier conducts, the coefficient depends on how the relaxation time changes with energy, and not on its length. The second set of values has scattering in proportion to the density of states, which in doped crystals missed measurements by more, nearly always falling short, and sometimes had the wrong sign.", "Doping only moves the Fermi level in the static crystal's bands, which is crude at 10²¹ per cm³. Phonon drag and polarons are left out, and whether the crystal can be so doped or so heated isn't calculated.", "The remaining notes are on the crystal's structure and ground state.", "The gap in r²SCAN is typically 20 to 30% too narrow, by our tests."], "caution": "Some of these results are doubtful; see the notes after them.", "values": {"net_doping_per_cm3": [1e+18, 1e+19, 1e+20, 1e+21], "seebeck_coefficient_microvolt_per_K": {"300 K": [-797, -598, -400, -202], "600 K": [-862, -664, -465, -267], "900 K": [-902, -704, -505, -307]}, "seebeck_coefficient_with_scattering_by_density_of_states_microvolt_per_K": {"300 K": [-764, -566, -367, -168], "600 K": [-837, -639, -440, -241], "900 K": [-922, -724, -525, -330]}, "seebeck_coefficient_by_axis_microvolt_per_K": {"a": {"300 K": [-813, -614, -416, -222], "600 K": [-885, -686, -488, -290], "900 K": [-924, -726, -528, -329]}, "c": {"300 K": [-791, -592, -394, -195], "600 K": [-852, -654, -455, -256], "900 K": [-890, -692, -494, -295]}}, "conductivity_over_relaxation_time_1e18_per_ohm_m_s": {"300 K": [0.00031, 0.0031, 0.031, 0.27], "600 K": [0.00012, 0.0012, 0.012, 0.11], "900 K": [6.9e-05, 0.00069, 0.0069, 0.066]}, "conductivity_over_relaxation_time_by_axis_1e18_per_ohm_m_s": {"a": {"300 K": [0.00012, 0.0012, 0.012, 0.11], "600 K": [5.6e-05, 0.00056, 0.0056, 0.053], "900 K": [3.6e-05, 0.00036, 0.0036, 0.035]}, "c": {"300 K": [0.00069, 0.0069, 0.068, 0.6], "600 K": [0.00025, 0.0025, 0.025, 0.23], "900 K": [0.00014, 0.0013, 0.013, 0.13]}}, "fermi_level_above_the_conduction_band_bottom_eV": {"300 K": [-0.21, -0.15, -0.09, -0.02], "600 K": [-0.47, -0.35, -0.23, -0.11], "900 K": [-0.74, -0.56, -0.38, -0.2]}, "conductivity_mass_in_electron_masses": {"300 K": [90, 90, 91, 100], "600 K": [240, 240, 240, 250], "900 K": [410, 410, 410, 430]}, "seebeck_mass_in_electron_masses": {"300 K": [10, 10, 10, 9.8], "600 K": [8.7, 8.7, 8.7, 8.4], "900 K": [7.9, 7.9, 7.9, 7.7]}, "highest_power_factor_over_relaxation_time_1e10_W_per_m_K2_s": {"300 K": 1.1, "600 K": 0.8, "900 K": 0.62}, "doping_at_that_power_factor_per_cm3": {"300 K": 1e+21, "600 K": 1e+21, "900 K": 1e+21}, "seebeck_coefficient_at_that_power_factor_microvolt_per_K": {"300 K": -202, "600 K": -267, "900 K": -307}, "gap_of_these_bands_eV": 5.52}, "structure": {"cell": {"a": 12.515, "c": 5.537}, "sites": [["K", "2a", 0, 0, 0], ["K", "8g", 0.0928, 0.3971, 0.4996], ["La", "8g", 0.1179, 0.8147, 0.5141], ["Si", "8g", 0.1035, 0.2456, 0.0078], ["O", "8g", 0.0364, 0.2062, 0.245], ["O", "8g", 0.0494, 0.199, 0.7608], ["O", "8g", 0.1149, 0.3758, 0.9963], ["O", "8g", 0.1995, 0.7752, 0.9549], ["F", "2b", 0, 0, 0.5]], "relaxed_in": "r²SCAN", "starting_structure": "a calculated one from the Materials Project"}, "ground_state": {"method": "r²SCAN", "program": "dft", "energy_above_hull_meV_per_atom": 0, "magnetic_order": "none"}, "notes_on_the_results": {"notes": ["The electrons are so heavy that they may hop rather than move in bands, which the calculation assumes.", "The bands have a gap of 5.52 eV, against a gap of 5.56 eV without spin–orbit coupling. r²SCAN puts empty f bands too low and filled ones too high, so these results would be unreliable if the narrow f bands of La lay near a band edge, which this calculation doesn't tell.", "Within 0.3 eV of their bottom, the conduction bands have minima at the zone-boundary point k = (1, 0, 0) (one valley), at Γ (one valley, 0.03 eV higher), at Γ (one valley, 0.05 eV higher), at the zone-boundary point k = (0.5, 0.5, 0) (one valley, 0.07 eV higher) and further off at other points. Here k is in the reciprocal axes of the conventional cell. Valleys with a barrier of under 15 meV between them count as one. Where two bands cross, the interpolation can make the crossing look like a valley.", "The sums count the calculated bands' states within 1.2 eV of the band edges, with BoltzTraP2's limit on the Fermi function's argument (fd._FD_XMAX) set to 60. For the second set, our script finds the mean squared velocity at each energy in bins of 0.005 meV, on up to eight randomly shifted k-meshes. Some of the higher conduction bands in that range were left out, which can make the values at 900 K slightly off.", "BoltzTraP2 interpolated the bands from 121 k-points that symmetry leaves distinct, and misses further points near the edges by about 1 meV. The crystal's lattice planes lie up to 8.8 Å apart, so each k-point near a band edge was put on a line of 12 across the zone, at right angles to those planes. As a check, the sums were repeated with lines of half as many, with other random shifts. That changes the given tables of Seebeck coefficients and conductivities by 1% or less, with a coefficient's size taken as at least 86 μV/K and at most 500.", "The highest power factor is sought among the dopings of 10¹⁷ to 10²¹ per cm³ that give the coefficient the carriers' own sign, and leave the Fermi level within 0.5 eV of the gap. At 300, 600 and 900 K it is still rising at one of those limits."]}, "run_times": {"this_property": ["r²SCAN+SOC single point with band energies, 2 runs (30 atoms, 24 k-points): 61 s (bands at 15 k-points) and 81 s (bands at 44 k-points) on 16 vCPUs (Intel Xeon).", "r²SCAN+SOC single point with band energies (30 atoms, 24 k-points, bands at 104 k-points): 5.7 min on 16 vCPUs (Intel Xeon).", "BoltzTraP2, band interpolation and Boltzmann transport, 2 runs (30 atoms, 98 bands): 82 s (52 irreducible k-points) and 91 s (121 irreducible k-points) on 4 vCPUs (AMD EPYC).", "BoltzTraP2, band interpolation and search for valleys (30 atoms, 98 bands, 23 irreducible k-points): 5 s on 4 vCPUs (AMD EPYC).", "Together these used 2.3 vCPU-hours."]}}